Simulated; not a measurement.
{"formula": "Sm2Pd2In", "space_group": "P4/mbm", "property": "electron–phonon coupling and superconductivity", "method": {"name": "Harmonic phonons and their coupling to the electrons by linear response in r²SCAN, without spin–orbit coupling, and then the isotropic Eliashberg equations, with an assumed μ* of 0.13, the conventional value (arXiv:cond-mat/9604124), which we take at the phonons' root mean square energy", "program": "our DFT code", "known_error": "In our tests on 39 superconductors it gave 0.3 to 5.5 times the measured transition temperature, and typically 1.3 times, on 20 its λ was typically 1.5 times the value inferred from experiment, and a few metals that hardly superconduct, or don't, got transitions of up to 12 K, but no crystal in those tests has 4f moments."}, "notes": ["The mesh of phonons stands for a supercell 13 Å wide. The electrons' smearing of 0.4 eV, with which the phonons were calculated, can hide a weak charge-density wave. For the sums over the Fermi surface, the phonons and their coupling were interpolated onto a much denser mesh.", "Spin fluctuations are left out, and if they are strong here they would lower the transition, or remove it. The 4f moments of Sm, which would break the pairs and could remove any transition, are left out.", "Our own script gets the gap at 0 K, which is Δ and not 2Δ, from the isotropic transition by Mitrović's fit, the coherence length from that gap, and the penetration depth from λ and the plasma energy, as means over directions for a crystal without defects.", "The remaining notes are on the crystal's structure and ground state.", "Sm is calculated as trivalent, with its 4f electrons held in the core, so their moment and levels are left out. Its PAW file is pslibrary's, regenerated with an added f projector that was set by agreement with VASP."], "caution": "Some of these results are doubtful; see the notes after them.", "values": {"electron_phonon_coupling_lambda": 0.48, "lambda_by_the_element_that_moves": {"Sm": 0.19, "Pd": 0.17, "In": 0.12}, "three_lowest_branches_share_of_lambda_percent": 21, "most_strongly_coupled_share_of_the_zone_that_gives_half_of_lambda_percent": 39, "superconducting_temperature_without_4f_moments_K": 0.58, "superconducting_temperature_at_other_mu_star_without_4f_moments_K": {"0.10": 1.0, "0.16": 0.28}, "superconducting_temperature_anisotropic_without_4f_moments_K": 0.71, "superconducting_temperature_by_mcmillans_formula_without_4f_moments_K": 0.66, "superconducting_temperature_by_allen_and_dynes_formula_without_4f_moments_K": 0.67, "superconducting_gap_without_4f_moments_meV": 0.088, "london_penetration_depth_without_4f_moments_nm": 64, "coherence_length_without_4f_moments_nm": 750, "sommerfeld_coefficient_with_phonon_enhancement_mJ_per_K2_per_mol_of_formula_units": 9.9, "states_of_both_spins_at_fermi_level_per_eV_per_atom": 0.57, "plasma_energy_eV": 3.8, "root_mean_square_fermi_speed_1e6_m_per_s": 0.47, "coupling_weighted_logarithmic_mean_phonon_energy_meV": 9.3, "coupling_weighted_root_mean_square_phonon_energy_meV": 11, "lambda_times_mean_square_phonon_energy_meV2": 55, "phonon_energy_below_which_half_of_lambda_lies_meV": 9.5, "highest_phonon_energy_meV": 19}, "structure": {"cell": {"a": 7.764, "c": 3.798}, "sites": [["Sm", "4g", 0.1756, 0.6756, 0], ["Pd", "4h", 0.3731, 0.8731, 0.5], ["In", "2b", 0, 0, 0.5]], "relaxed_in": "r²SCAN", "starting_structure": "a calculated one from the Materials Project"}, "ground_state": {"method": "r²SCAN", "program": "our DFT code", "energy_above_hull_meV_per_atom": 0, "magnetic_order_without_4f_moments": "none"}, "notes_on_the_results": {"notes": ["The anisotropic transition temperature is from equations that let the gap vary over the Fermi surface, and follow the density of states away from the Fermi level. At a quarter of that temperature, the middle 90% of the states at the Fermi level have gaps of 0.075 to 0.152 meV, a spread of 78% of their mean. With a transition under 1 K, that spread is unsure, and isn't among the values.", "With an eighth of the points on the mesh for the Fermi surface, λ comes out within 1%, and the transition within 0.1 K. The full mesh's density of states is within 3% of the converged one. The phonons' own mesh wasn't refined. At q = (0.5, 0, 0) and q = (0.5, 0, 0.5) in the reciprocal axes of the cell that is given, where a distortion would double the primitive cell, the phonons are merely interpolated, so an instability there could be missed.", "The remaining notes are on the crystal's structure and ground state.", "Learned potentials relaxed some other structures of this formula and put them higher, and DFT didn't calculate them, so one may still be lower."]}, "run_times": {"this_property": ["Our DFT code, r²SCAN single point, 2 runs (10 atoms): 7 s (54 k-points) and 12 s (400 k-points) on 4 vCPUs.", "Our DFT code, r²SCAN relaxation (10 atoms, 160 k-points, 4 steps): 10 s on 4 vCPUs (AMD EPYC).", "Our DFT code, r²SCAN DFPT electron–phonon coupling with its ground state, Boltzmann resistivity and Eliashberg equations (10 atoms, 64 k-points, 8-point q-mesh, 1,728-point fine k- and q-mesh): 40 min on 60 vCPUs (Intel Xeon).", "Together these used 40 vCPU-hours."]}}